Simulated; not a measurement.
{"series": "Knocking O, kicked with any ligands of its own, off bixbyite Y₂O₃, along the normal", "what_changes": "the face and its ending, and with them the slab", "about": "These values are gathered from the members' own records, and the series may have further members that aren't given here. A pair of members is compared in the methods that have both. The methods disagree on it if two put it in opposite orders, each by more than any stated margin, and it's otherwise too close to tell if one is within that margin. Signs are counted likewise. A percentage is null where the mean size is within the margin. Agreement between methods doesn't show that they're right.", "quantities": [{"quantity": "the least kick that takes it off, in eV", "methods_and_checks": ["Molecular dynamics in r²SCAN in VASP, on few k-points, with each threshold found to within 3%. Where surfaces are compared, each has one site, chosen for its few bonds to the host, and beside a foreign atom if any is. It needn't be the easiest site. A group's atoms all get the same velocity, and the threshold for a recoil of just one of them could be quite different. A sample was searched again in other functionals. Three thresholds in r²SCAN were checked against electron-beam damage. A threshold's largest part is the energy to free an atom, which was checked by 24 elements' cohesive energies, without zero-point or spin–orbit terms. In r²SCAN those are a mean of 0.36 eV (6%) off, and the differences between elements 0.51 eV (25%), of which 94% have the right sign. The three thresholds meet the marks that were set beforehand, and those differences miss theirs, of 20%. Neither check has a surface of this sort, so it's unchecked."], "members": [{"member": "bare bixbyite Y₂O₃(111): O from atom 117, with 3 bonds to Y", "r²SCAN": 9.89}, {"member": "fluorinated bixbyite Y₂O₃(111), with 3.1 bridging F per nm²: O from atom 117, with 3 bonds to Y", "r²SCAN": 10.4}, {"member": "fluorinated bixbyite Y₂O₃(111), with 9.3 F per nm²: O from atom 118, with 3 bonds to Y", "r²SCAN": 10.6}]}, {"quantity": "the frozen removal energy, in eV", "methods_and_checks": ["In VASP, on few k-points. The energy to take the kicked atoms far away with every atom frozen, theirs and the slab's, as single points on the r²SCAN structure. The slab and the free atoms are each neutral, and each the lowest that a few starting spins led to. The other methods start from r²SCAN's electronic states, and only rVV10 has long-range dispersion. Nothing relaxes, so it's more than a desorption energy. It can't be measured."], "members": [{"member": "bare bixbyite Y₂O₃(111): O from atom 117, with 3 bonds to Y", "r²SCAN": 9.56, "r²SCAN+rVV10": 9.62, "PBEsol": 9.88, "RPBE": 9.03, "HSE06": 9.27}, {"member": "fluorinated bixbyite Y₂O₃(111), with 3.1 bridging F per nm²: O from atom 117, with 3 bonds to Y", "r²SCAN": 9.63, "r²SCAN+rVV10": 9.7, "PBEsol": 9.94, "RPBE": 9.11, "HSE06": 9.3}, {"member": "fluorinated bixbyite Y₂O₃(111), with 9.3 F per nm²: O from atom 118, with 3 bonds to Y", "r²SCAN": 9.91, "r²SCAN+rVV10": 9.97, "PBEsol": 10.24, "RPBE": 9.37, "HSE06": 9.58}], "agreement": {"margin": 0.1, "all methods": {"on_each_member's_sign": {"agree": 3, "disagree": 0}, "on_each_pair's_order": {"agree": 2, "disagree": 0, "too_close_to_tell": 1}}, "r²SCAN+rVV10 against r²SCAN": {"on_each_member's_sign": {"agree": 3, "disagree": 0}, "on_each_pair's_order": {"agree": 2, "disagree": 0, "too_close_to_tell": 1}, "mean_difference": 0.0633, "mean_absolute_difference_as_percent_of_the_mean_size": 0.7, "mean_absolute_difference_in_changes_between_members_as_percent_of_their_mean_size": 2.9}, "PBEsol against r²SCAN": {"on_each_member's_sign": {"agree": 3, "disagree": 0}, "on_each_pair's_order": {"agree": 2, "disagree": 0, "too_close_to_tell": 1}, "mean_difference": 0.32, "mean_absolute_difference_as_percent_of_the_mean_size": 3.3, "mean_absolute_difference_in_changes_between_members_as_percent_of_their_mean_size": 5.7}, "RPBE against r²SCAN": {"on_each_member's_sign": {"agree": 3, "disagree": 0}, "on_each_pair's_order": {"agree": 2, "disagree": 0, "too_close_to_tell": 1}, "mean_difference": -0.53, "mean_absolute_difference_as_percent_of_the_mean_size": 5.5, "mean_absolute_difference_in_changes_between_members_as_percent_of_their_mean_size": 5.7}, "HSE06 against r²SCAN": {"on_each_member's_sign": {"agree": 3, "disagree": 0}, "on_each_pair's_order": {"agree": 2, "disagree": 0, "too_close_to_tell": 1}, "mean_difference": -0.317, "mean_absolute_difference_as_percent_of_the_mean_size": 3.3, "mean_absolute_difference_in_changes_between_members_as_percent_of_their_mean_size": 11.4}}}]}